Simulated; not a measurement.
{"formula": "Ca2SnO4", "space_group": "Imma", "property": "point defect", "of": {"defect": "Al on Sn's site"}, "method": {"name": "r²SCAN supercell at one k-point, searched from several starting structures in PBEsol, relaxed in VASP, given its energies by single points in our DFT code, corrected for its size, and set against HSE06's band edges", "program": "VASP 6.6.1 for the supercells' structures, with our DFT code for their energies, our DFT code for the band edges and the permittivity, and pydefect 0.10.1 for the correction", "known_error": "Twenty-four acceptors' levels were 0.26 eV from measured ones on average, and mostly too deep, and localised holes were up to 0.8 eV too deep; formation energies were 0.5 eV off for Schottky and Frenkel pairs, nearly all in halides, and a like calculation of neutral oxygen vacancies was 0.8 eV off. All those tests but the oxygen vacancies' had VASP's energies for the supercells, and not our DFT code's. The cells weren't relaxed again in our DFT code, which would usually change the energies only slightly. A capture's relaxation and emission peak are more sensitive to that."}, "notes": ["Charges from +3 to −1 were calculated, in a supercell of 70 atoms whose images lie 9.5 Å apart. There, at one mean-value k-point, away from Γ, VASP relaxed 16 defect structures with PBEsol, and then, with r²SCAN, the best at each charge that the defect held. A relaxation stops, often at its first step in the second functional, once it is predicted to gain under 4 meV more in the first or 8 meV in the second, and that gain is counted. One that runs out of steps may have up to 50 meV left. The size correction (after Kumagai and Oba) uses a static permittivity of 8.2 to 10.6 by axis.", "The remaining notes are on the crystal's structure and ground state.", "The gap in r²SCAN is typically 20 to 30% too narrow, by our tests."], "caution": "Some of these results are doubtful; see the notes after them.", "structure": {"cell": {"a": 6.474, "b": 6.645, "c": 9.523}, "sites": [["Ca", "4a", 0, 0, 0], ["Ca", "4e", 0, 0.25, 0.6114], ["Sn", "4c", 0.25, 0.25, 0.25], ["O", "8h", 0, 0.0373, 0.2486], ["O", "8i", 0.24, 0.25, 0.0364]], "relaxed_in": "r²SCAN", "starting_structure": "a guess, made by putting other elements into another crystal's structure, and relaxing or resizing it with learned potentials"}, "values": {"host_band_gap_eV": 3.74, "stable_charges": [0, -1], "further_charges_may_be_stable": true, "transition_levels": [{"charges": "0/-1", "above_valence_band_eV": 1.47, "below_conduction_band_eV": 2.26, "kind": "hole localised at the defect"}], "formation_energy_with_fermi_level_at_valence_band_top_eV": {"0": 2.1, "-1": 3.57}, "formation_energy_with_fermi_level_in_mid_gap_eV": 1.7, "growth_for_these_energies": {"favours_the_defect": "most", "chemical_potentials_from_elements_at_0_K_eV": {"Al": -6.8, "Sn": -3.86}, "in_equilibrium_with": ["the phases into which the crystal would decompose, in its place", "O₂ gas at 1000 K and 1 bar", "solid CaSnO₃ from the Materials Project", "solid Ca₂Al₂O₅ from the Materials Project"]}, "unpaired_electrons": {"0": 1, "-1": 0}, "capture_of_a_carrier": {"charge_before": 0, "captures": "electron", "zero_phonon_line_eV": 2.26, "relaxation_energy_eV": 1.06, "mean_phonon_energy_meV": 58, "huang_rhys_factor": 18.4, "classical_barrier_to_nonradiative_capture_eV": 0.35, "emission_peak_if_radiative_eV": 1.21, "emission_width_at_300_K_eV": 0.65}}, "ground_state": {"method": "r²SCAN", "program": "our DFT code", "energy_above_hull_meV_per_atom": 77, "magnetic_order": "none"}, "notes_on_the_results": {"notes": ["Aligned by the mean electrostatic potential, HSE06's valence-band top lies 0.78 eV below r²SCAN's, and its conduction-band bottom 0.26 eV above r²SCAN's, whose gap is 2.69 eV with the supercell's settings. These values leave out spin–orbit coupling, which hardly changes the ground state's gap. Unless it is said below, a deep level stays put while those edges move, so its depth changes by that edge's shift.", "The formation energies and levels are from single points in our DFT code with r²SCAN, at the same k-point, on the structures that VASP relaxed: the perfect cell's and the defect's at charges of +2, +1, 0 and −1, and also as the trapped hole distorts it. The elements' energies are our DFT code's too, as the chemical potentials are. The structures, the spins, the orbitals that decide which states count and the relaxation that follows a capture are VASP's. So are r²SCAN's own gap and band edges above, and the energy by which the perfect crystal traps a carrier, which therefore compares only roughly with the energies here.", "At the level (0/−1) the hole is localised on a single O (one with 1 Al and 3 Ca neighbours). Its energy is taken from the orbital that it empties, in the distorted cell with that orbital filled, since r²SCAN would spread it out, and moves with the valence-band top from r²SCAN to HSE06. It isn't known whether the defect can turn positive, since no starting structure put a second hole into the first one's distortion.", "At a charge of −1, it has 6 O at 1.89 to 2.09 Å, where Sn had 6 O at 2.04 to 2.15 Å. At a charge of 0 the defect has the localised hole. 66% of its orbital is on one O, with 21% on another O nearby. The first O's bond to Al, of 1.89 Å, lengthens by 0.03 Å, and its 3 bonds to Ca, of 2.19 to 2.28 Å, lengthen by between 0.11 and 0.16 Å.", "These energies put the crystal 51 meV per atom above its competing phases of other formulas, so it is taken as level with them, which narrows the chemical potentials' range or fixes them.", "At a charge of 0 the defect can capture an electron from the conduction-band bottom, which frees 2.26 eV. The atoms then move, by 1.8 amu^½ Å in mass-weighted distance, and give 1.06 eV to phonons, so the emission peaks at 1.21 eV. Of that relaxation, 0.35 eV is the correction for the cell's size, mostly for the ions' polarisation beyond it. The motion and its forces are only those within the cell. By the forces that set off that motion, the phonons' mean energy is 58 meV, and so the Huang–Rhys factor is 18. That makes the band 0.58 eV wide at half its height in the cold, and 0.65 eV at 300 K. The two states' parabolas cross 0.35 eV up, which is the classical barrier to capture without light. Any error in HSE06's gap passes into these energies. Stiff modes rule the phonons' mean energy, so the Huang–Rhys factor is a lower bound. In our tests in GaN, this method's emission peaks were 0.15 to 0.9 eV too low.", "At a charge of +1, r²SCAN's own state would be stable. It is left out, since this method can't put a further hole's energy on the same footing as the trapped first one's, so the defect may well turn positive.", "These further numbers aren't settled. A state at a charge of +1 isn't counted, since this method can't put a further, loosely held hole on the same footing as the trapped first one. If it is counted, then by r²SCAN's own states, at +2, +1, 0 and −1, without the trapped one, (+1/0) lies 0.58 eV above the valence-band top.", "By this method a hole also traps itself in the perfect crystal, by 0.35 eV, so no more than the rest of its depth binds it to the defect.", "O₂ is taken as no richer than at 1000 K and 1 bar, and all else is at 0 K. With the Fermi level less than 0.17 eV below the conduction-band bottom its energy is below zero, so it would form until it had pushed the Fermi level back. No growth is in equilibrium with so unstable a crystal. Its own atoms' chemical potentials are on average 0.05 eV higher than those that are used, and one element's may be many times that, which would shift the formation energies, but not the levels.", "Only the nearest neighbours are listed, so longer bonds may be left out. HSE06 often makes so wide a gap too narrow, by a few tenths of an eV or, in the widest, by over 2 eV, so levels may lie further from one edge or both than is given, and one just inside the true gap may be missed. The edges' error also passes into the formation energies of charged states, and of those with a shallow or localised carrier.", "The remaining notes are on the crystal's structure and ground state.", "The crystal lies 77 meV per atom above another structure of this formula, a measured one (COD 1529022) in space group Pbam."]}, "run_times": {"this_property": ["Our DFT code, r²SCAN single point (14 atoms, 48 k-points): 10 s on 4 vCPUs (AMD EPYC).", "Our DFT code, HSE06 single point with band energies (14 atoms, 48 k-points, bands at 2 k-points): 51 s on 16 vCPUs (AMD EPYC).", "Our DFT code, r²SCAN single point with band energies (14 atoms, 5×5×5 k-mesh, bands at 4 k-points): 15 s on 4 vCPUs (AMD EPYC).", "Our DFT code, r²SCAN DFPT Γ-point phonons, permittivity and Born charges with their ground state (14 atoms, 48 k-points, further k-points of its own for the field's response): 21 s on 16 vCPUs (AMD EPYC).", "pydefect, finite-size charge corrections, 25 runs: 2 to 5 s each on 4 vCPUs (AMD EPYC), summing to 63 s.", "Our DFT code, r²SCAN single point, 6 runs (70 atoms, 1 k-point): from 32 s (charged cell) to 1.8 min (spin-polarised, charged cell) on 4 vCPUs (Intel Xeon), summing to 5.8 min.", "Our DFT code, r²SCAN single point with band energies (14 atoms, 5×5×5 k-mesh, bands at 15 k-points): 23 s on 4 vCPUs (Intel Xeon).", "Its runs, timed or not, include those on the perfect crystal, and any on an element, but not those behind its hull of competing phases."]}}